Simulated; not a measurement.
{"formula": "CrSi", "space_group": "P2_13", "property": "surface energy and work function", "of": {"face": "(1 0 0)", "terminations": ["CrSi, with Si at 0.90 Å beneath it as cut", "CrSi, with Si at 0.90 Å beneath it as cut"]}, "method": {"name": "r²SCAN on a slab", "program": "dft"}, "notes": ["The cut breaks 28.1 Cr–Si (2.33 to 2.60 Å) and 18.7 Cr–Cr (2.84 to 2.87 Å) bonds per nm², for the two new faces together.", "The slab's two sides end in the same planes, but their atoms may lie differently, so its energy and stress are their means, and any pair of numbers has one for each.", "The slab is bare and stoichiometric. A learned potential (PET-OMat) chose its cut and starting positions, from which r²SCAN relaxed it, with its middle held.", "The remaining notes are on the crystal's structure and ground state.", "r²SCAN puts the magnetic metals Cr, Fe and Co too low in energy beside many of their compounds, so one that has been made can seem unstable, most of all where that element is among its competing phases.", "r²SCAN can give a metal moments that are too large, or that the real one lacks, and can choose the wrong order."], "caution": "Some of these results are doubtful; see the notes after them.", "structure": {"cell": {"a": 4.621}, "sites": [["Cr", "4a", 0.1114, 0.1114, 0.1114], ["Si", "4a", 0.4039, 0.4039, 0.4039]], "relaxed_in": "r²SCAN", "starting_structure": "a measured one from the Crystallography Open Database", "slab": {"atoms": 24, "thickness_A": 13.9, "surface_cell": {"a": 4.62, "b": 4.62, "gamma": 90.4}}}, "values": {"mean_surface_energy_J_per_m2": null, "work_function_eV": null}, "ground_state": {"method": "r²SCAN", "program": "dft", "energy_above_hull_meV_per_atom": 70, "magnetic_order": "ferrimagnetic", "kind_of_order_is_decided_in_this_method": false}, "notes_on_the_results": {"notes": ["The slab, or the cell that it's set against, may not have kept the crystal's state of spins and orbitals. So its figures are unreliable, and none is given as a value.", "The remaining notes are on the crystal's structure and ground state.", "The magnetic order is undecided, since the lowest states are too close to rank with confidence.", "In its magnetic order, a distortion strains the crystal by up to 0.7% and shifts atoms by up to 0.05 Å, which is averaged out in the structure that is given."], "on_the_method": {"known_error": "None applies, since it gives no value."}}, "run_times": {"this_property": ["The learned potential PET-OMat, first guess at the structure, which DFT may not use (8 atoms): 9 s on 4 vCPUs (Intel Xeon).", "The learned potential PET-OMat, screening and relaxations of candidate slabs, 3 runs (at most 96 atoms): from 58 s (1 face) to 3.1 min (8 faces) on 16 vCPUs (AMD EPYC), summing to 6.5 min.", "r²SCAN relaxation in a fixed cell, 6 runs (spin-polarised, cell with vacuum): from 9.5 min (24 atoms, 64 k-points, 7 steps) to 2.2 h (64 atoms, 24 k-points, 16 steps) on 16 vCPUs, summing to 5.7 h.", "r²SCAN single point, 11 runs (spin-polarised): from 3.9 min (8 atoms, 2,160 k-points) to 72 min (64 atoms, 49 k-points, cell with vacuum) on 16 vCPUs, summing to 3.4 h.", "Together these used 149 vCPU-hours.", "These runs were for 6 cuts of its faces together."]}}